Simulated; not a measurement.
{"series": "RuO4*, on the clean faces of conductors", "what_changes": "the face", "about": "These values are gathered from the members' own records, and the series may have further members that aren't given here. A pair of members is compared in the methods that have both. The methods disagree on it if two put it in opposite orders, each by more than any stated margin, and it's otherwise too close to tell if one is within that margin. Signs are counted likewise. A percentage is null where the mean size is within the margin. Agreement between methods doesn't show that they're right.", "quantities": [{"quantity": "the energy of RuO4(g) → RuO4*, in eV", "methods_and_checks": ["Plane-wave PAW DFT. rev-vdW-DF2 made the structures and vibrations, from starts that learned potentials proposed, and r²SCAN+rVV10, optB88-vdW and RPBE are single points on those structures. optB88-vdW is close kin to rev-vdW-DF2, so their agreement shows little, and RPBE has no dispersion, so it binds large fragments too weakly. A star marks what is adsorbed. Each fragment is alone in its cell on a clean face, where a film that grows is crowded and rough. Energies are electronic, with no zero-point energy unless they say so. Against 9 binding energies of H, O and small molecules on Ru, Rh and Ir, derived from measurements, the mean absolute error was 0.33 eV (29% of the mean size) in rev-vdW-DF2, 0.49 (43%) in r²SCAN+rVV10, 0.33 (29%) in optB88-vdW and 0.29 (25%) in RPBE. In rev-vdW-DF2, all of them were too strong. RPBE's error is mostly that of NH₃ and two alkanes, which it binds too weakly or not at all. In rev-vdW-DF2, 7 differences between them of over 0.2 eV (0.61 on average) were 25% off, and 100% had the right sign. So rev-vdW-DF2 missed our pass mark (0.2 eV and 25%, with differences under 50% off and 85% right in sign). Trends between faces are barely tested. No measured case had a halogen, a precursor or a large ligand, or was on Mo or a compound. In all 26 whole reactions that were checked against tabulated enthalpies (of metal halides, carbonyls and RuO₄), all four methods put the way from the gaseous precursor to the film too far uphill, by a mean 1.6 to 1.9 eV a molecule (47% to 57% of the mean size). Their spread doesn't show this error, and how it's shared among the steps is unknown."], "members": [{"member": "CsCl-type RuSi(110)", "rev-vdW-DF2": -4.74, "r²SCAN+rVV10": -5.44, "optB88-vdW": -5.25, "RPBE": -3.15}, {"member": "Ru(0001)", "note": "In DFT 3 of its 5 starts didn't stay whole, and the lowest of those became RuO2* + 2 O*, so this minimum may be a high and short-lived one, whose energy is no guide to how strongly the face binds it.", "rev-vdW-DF2": -4.7, "r²SCAN+rVV10": -5.44, "optB88-vdW": -4.7, "RPBE": -2.85}, {"member": "Ru(10-11)", "note": "In DFT 1 of its 5 starts didn't stay whole, and the lowest of those became RuO3* + O*, so this minimum may be a high and short-lived one, whose energy is no guide to how strongly the face binds it.", "rev-vdW-DF2": -6.2, "r²SCAN+rVV10": -7.02, "optB88-vdW": -6.2, "RPBE": -4.37}, {"member": "Ru(10-15)", "rev-vdW-DF2": -6.56, "r²SCAN+rVV10": -7.36, "optB88-vdW": -6.55, "RPBE": -4.66}, {"member": "RuAl(100)", "note": "It moves an atom of the slab by 0.77 Å, so it doesn't simply lie on the face as that was cut.", "rev-vdW-DF2": -7.87, "r²SCAN+rVV10": -8.28, "optB88-vdW": -8.34, "RPBE": -6.24}, {"member": "RuAl(110)", "rev-vdW-DF2": -6.36, "r²SCAN+rVV10": -7.05, "optB88-vdW": -6.66, "RPBE": -4.11}], "agreement": {"margin": 0.05, "all methods but RPBE": {"on_each_member's_sign": {"agree": 6, "disagree": 0}, "on_each_pair's_order": {"agree": 12, "disagree": 1, "too_close_to_tell": 2}}, "all methods": {"on_each_member's_sign": {"agree": 6, "disagree": 0}, "on_each_pair's_order": {"agree": 12, "disagree": 2, "too_close_to_tell": 1}}, "r²SCAN+rVV10 against rev-vdW-DF2": {"on_each_member's_sign": {"agree": 6, "disagree": 0}, "on_each_pair's_order": {"agree": 13, "disagree": 0, "too_close_to_tell": 2}, "mean_difference": -0.693, "mean_absolute_difference_as_percent_of_the_mean_size": 11.4, "mean_absolute_difference_in_changes_between_members_as_percent_of_their_mean_size": 11.3}, "optB88-vdW against rev-vdW-DF2": {"on_each_member's_sign": {"agree": 6, "disagree": 0}, "on_each_pair's_order": {"agree": 13, "disagree": 1, "too_close_to_tell": 1}, "mean_difference": -0.212, "mean_absolute_difference_as_percent_of_the_mean_size": 3.5, "mean_absolute_difference_in_changes_between_members_as_percent_of_their_mean_size": 20.1}, "RPBE against rev-vdW-DF2": {"on_each_member's_sign": {"agree": 6, "disagree": 0}, "on_each_pair's_order": {"agree": 13, "disagree": 1, "too_close_to_tell": 1}, "mean_difference": 1.84, "mean_absolute_difference_as_percent_of_the_mean_size": 30.3, "mean_absolute_difference_in_changes_between_members_as_percent_of_their_mean_size": 19.2}}}]}